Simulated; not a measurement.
{"formula": "K2HgGeSe4", "space_group": "I-42m", "property": "band gap under pressure", "method": {"name": "r²SCAN+rVV10, from cells of slightly less and more volume with the shape and atoms relaxed, at 0 K", "program": "dft", "known_error": "In our tests of r²SCAN on nine mostly stiff crystals without moments, the gap's dE/d ln V was on average 1.0 eV from the measured one and its dE/dP 7 meV per GPa, though a soft crystal's error per GPa can be many times that."}, "notes": ["The slopes leave out spin–orbit coupling, which can change them.", "The remaining notes are on the crystal's structure and ground state.", "The gap in r²SCAN+rVV10 is typically 20 to 30% too narrow, by our tests.", "With spin–orbit coupling a gap in r²SCAN+rVV10 is usually too narrow, so it needn't be nearer the real one than the gap without."], "structure": {"cell": {"a": 7.938, "c": 6.873}, "sites": [["K", "4c", 0, 0.5, 0], ["Hg", "2a", 0, 0, 0], ["Ge", "2b", 0, 0, 0.5], ["Se", "8i", 0.1667, 0.1667, 0.2851]], "relaxed_in": "r²SCAN+rVV10", "starting_structure": "a calculated one, made by putting other elements into a structure from the Materials Project or the Crystallography Open Database and relaxing it with the learned potential PET-OMat"}, "values": {"gap_slope_with_pressure_meV_per_GPa": -50.2, "gap_slope_with_log_volume_eV": 1.32, "least_direct_gap_slope_with_log_volume_eV": 1.75, "hydrostatic_bulk_modulus_GPa": 26.4}, "ground_state": {"method": "r²SCAN+rVV10", "program": "dft", "energy_above_hull_meV_per_atom": 0, "band_gap_eV": 1.77, "band_gap_with_spin_orbit_eV": 1.66, "magnetic_order": "none"}, "notes_on_the_results": {"notes": ["With 2% less and more volume (steps of 0.02 in ln V), and the shape and atoms relaxed, the pressure changes by +0.56 and −0.50 GPa, which is a bulk modulus of 26.4 GPa. Each 1% of volume changes a by 0.39% and c by 0.21%.", "The r²SCAN+rVV10 gap changes by −26 meV when squeezed and by +27 meV when stretched, so dE/d ln V is 1.32 eV and dE/dP is −50.2 meV per GPa.", "The least direct gap changes by −35 meV when squeezed and by +35 meV when stretched, so its dE/d ln V is 1.75 eV and its dE/dP is −66.3 meV per GPa."]}, "run_times": {"this_property": ["r²SCAN+rVV10 relaxation in a fixed cell, 5 runs (8 atoms, 192 k-points): from 7 s (1 step) to 31 s (4 steps) on 16 vCPUs (Intel Xeon), summing to 81 s.", "r²SCAN+rVV10 single point with band energies, 3 runs (8 atoms, 45 k-points, bands at 39 k-points): 25 to 30 s each on 4 vCPUs (Intel Xeon), summing to 83 s.", "Together these used 27 vCPU-minutes."]}}